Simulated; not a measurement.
{"formula": "Y3AmS6", "space_group": "P2_1/m", "property": "Bader charges", "method": {"name": "r²SCAN, with Bader's analysis of the density", "program": "our DFT code", "known_error": "In our tests on over 100 crystals, our DFT code's and VASP's mean charges of an element differed by 0.01 e in the median, and by about 0.3 e at most, in perchlorates, where our DFT code's match a calculation with all the electrons."}, "notes": ["Sites are numbered by element in the order of the structure's list, and are given only where an element's atoms differ by 0.05 e or more.", "A Bader charge is not an oxidation state: in a salt it's usually smaller, and in an alloy it also counts how the atoms share the space.", "Our own script averages the atoms' charges, and gives any maximum of the density on a bond between two like atoms of a non-metal or metalloid to those atoms.", "The values leave out spin–orbit coupling.", "The remaining notes are on the crystal's structure and ground state.", "Nearly all the compounds of Am from which the hull is built are copies of like elements' compounds, so a missing competing phase is likelier than usual.", "A partly filled 5f shell has several states in r²SCAN, and a calculation can end in one that is up to 0.1 eV per atom above the lowest, with another gap and another ranking of the magnetic orders. In our tests against measurement, r²SCAN bound trivalent americium too weakly, by about 0.8 eV for each Am atom, and tetravalent by 0.4. So it can make americium divalent where it really isn't.", "The ground state's moments on americium are the spins alone, without the orbital moments that spin–orbit coupling brings. In trivalent americium, the usual kind, the orbital moment cancels the spin, so americium may really have no moment.", "r²SCAN puts the filled 5f levels of americium too high and the empty ones too low, so the real gap may be much wider than r²SCAN's.", "r²SCAN can choose the wrong magnetic order, or give one to a crystal that really has none."], "caution": "The crystal's structure or ground state is in some doubt; see the notes after the results.", "structure": {"cell": {"a": 11.097, "b": 3.98, "c": 11.282, "beta": 108.64}, "sites": [["Y", "2e", 0.0632, 0.25, 0.167], ["Y", "2e", 0.3402, 0.25, 0.9162], ["Y", "2e", 0.8205, 0.25, 0.4962], ["Am", "2e", 0.4518, 0.25, 0.3127], ["S", "2e", 0.0229, 0.25, 0.3879], ["S", "2e", 0.1027, 0.25, 0.9377], ["S", "2e", 0.3826, 0.25, 0.5398], ["S", "2e", 0.5816, 0.25, 0.9032], ["S", "2e", 0.6947, 0.25, 0.2486], ["S", "2e", 0.7598, 0.25, 0.7246]], "relaxed_in": "r²SCAN", "starting_structure": "a guess, made by putting other elements into another crystal's structure, with its cell estimated from like compounds, by learned potentials and a fit to DFT's volumes"}, "values": {"mean_charges_e": {"Y": 2.04, "Am": 1.79, "S": -1.32}, "charges_of_unlike_sites_e": {"S1": -1.33, "S2": -1.38, "S3": -1.23, "S4": -1.34, "S5": -1.3, "S6": -1.32}, "mean_basin_volumes_Å3": {"Y": 14.5, "Am": 20.1, "S": 28.8}}, "ground_state": {"method": "r²SCAN", "program": "our DFT code", "energy_above_hull_meV_per_atom": 16, "magnetic_order": "ferromagnetic", "kind_of_order_is_decided_in_this_method": false}, "notes_on_the_results": {"notes": ["The remaining notes are on the crystal's structure and ground state.", "The magnetic order is undecided, since the lowest states are too close to rank with confidence."]}, "run_times": {"this_property": ["Our DFT code, r²SCAN single point with Bader charges (20 atoms, 320 k-points, spin-polarised): 3.4 min on 16 vCPUs (Intel Xeon)."]}}